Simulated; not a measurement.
{"formula": "TlCuF5", "space_group": "C2/c", "property": "orbital make-up of the electronic states", "method": {"name": "r²SCAN+U (U = 3 eV on Cu), with Löwdin's projections of the states", "program": "our DFT code", "known_error": "In our tests on eleven compounds of Cr to Ni, VASP's U, which acts on other orbitals than our DFT code's, gave the d states 1 to 9 points more of the valence edge, in one made the lowest empty state another band's, and moved the d states' centre up by up to 0.4 eV and the anion's p down by up to 0.6 in the five where those were compared, while another choice of orbitals often changes a share by 10 to 60% of itself."}, "notes": ["Our DFT code projects the states on free atoms' orbitals, made orthogonal by Löwdin's method, and our own script averages over energy, so counts and shares are approximate.", "A shell's centre is the mean energy of the middle 80% of its filled states, over all its element's atoms, and its marks are the means around their 10% and 90% points. Its count includes its share of the bonds, so a formally empty shell has one too.", "What a shell has below the lowest energy that is counted, as in the 2s bands of N, O and F, is left out, so its count can be short.", "Energies are from the valence-band top, and states are counted down to −12 eV, or −17 for Tl 6s. A shell may have gaps between its marks, so its centre is a mean and needn't be a level. Weight in a distant band can pull a mark far out, and the centre too.", "The U lowers the filled states of the shell that it acts on and raises the empty ones, so these figures depend on its size.", "The shares of the highest filled and the lowest empty state are means over any states that are degenerate with them. Those within 0.3 eV can differ, since a flatter band nearby can outweigh that state.", "The rest of the states lies in shells that aren't named, such as most elements' outer s, or in no orbital, as between the atoms. Most metals' empty p shells aren't projected on, so their neighbours' counts and shares take in part of that weight.", "These states are calculated without spin–orbit coupling, which would split Tl 6p.", "The remaining notes are on the crystal's structure and ground state.", "In our tests on five chlorides and bromides, the gap in r²SCAN with a U was up to 1.5 eV too narrow. We have tested no fluoride, whose gap may be several eV too narrow.", "r²SCAN+U can choose the wrong magnetic order, or give one to a crystal that really has none.", "Where Cu is beyond divalent, the gap and the moments can be false: r²SCAN with a U gave both to LaCuO₃, whose films are paramagnetic metals (Wang et al., arXiv:2504.07369, 2025)."], "caution": "The crystal's structure or ground state is in some doubt; see the notes after the results.", "structure": {"cell": {"a": 9.139, "b": 6.409, "c": 7.563, "beta": 114.07}, "sites": [["Tl", "4e", 0, 0.4461, 0.25], ["Cu", "4a", 0, 0, 0], ["F", "4e", 0, 0.0746, 0.25], ["F", "8f", 0.0156, 0.2941, 0.9705], ["F", "8f", 0.2575, 0.0458, 0.6342]], "relaxed_in": "r²SCAN+U (U = 3 eV on Cu)", "starting_structure": "a calculated one from the Alexandria database"}, "values": {"filled_shells": {"Tl 6s": {"electrons_per_atom": 0.7, "centre_eV": -5.47, "lower_mark_eV": -6.4, "upper_mark_eV": -2.1}, "Tl 6p": {"electrons_per_atom": 0.5, "centre_eV": -3.51, "lower_mark_eV": -5.1, "upper_mark_eV": -1.9}, "Cu 3d": {"electrons_per_atom": 9.1, "centre_eV": -2.85, "lower_mark_eV": -5.3, "upper_mark_eV": -0.9}, "F 2p": {"electrons_per_atom": 5.6, "centre_eV": -2.77, "lower_mark_eV": -5.3, "upper_mark_eV": -1.4}}, "shares_within_0.3_eV_of_the_valence_band_top_percent": {"Cu 3d": 57, "F 2p": 36, "Tl 6s": 3, "the rest": 4}, "shares_within_0.3_eV_of_the_conduction_band_bottom_percent": {"Tl 6s": 45, "F 2p": 22, "Cu 3d": 4, "Tl 6p": 2, "the rest": 28}, "shares_of_the_highest_filled_state_percent": {"Cu 3d": 49, "F 2p": 40, "Tl 6s": 4, "the rest": 6}, "shares_of_the_lowest_empty_state_percent": {"Tl 6s": 44, "F 2p": 20, "Cu 3d": 2, "the rest": 33}}, "ground_state": {"method": "r²SCAN+U", "program": "our DFT code", "energy_above_hull_meV_per_atom": 37, "magnetic_order": "antiferromagnetic"}, "notes_on_the_results": {"notes": ["The remaining notes are on the crystal's structure and ground state.", "The electrons with a U may settle in several states, and this is the lowest that a search found in this cell."]}, "run_times": {"this_property": ["Our DFT code, r²SCAN+U single point with density of states (28 atoms, 60 k-points, 528-point k-mesh for the density of states, spin-polarised): 8.8 min on 16 vCPUs (Intel Xeon)."]}}